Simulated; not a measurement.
{"formula": "Ag2CuAuF6", "space_group": "P-1", "property": "a calculation that gave no result", "of": {"calculation": "magnetocrystalline anisotropy", "settings": {"functional": "r2SCAN", "self-consistent": false}}, "method": {"name": "magnetocrystalline anisotropy, for the crystal as relaxed in r²SCAN", "program": "dft"}, "notes": ["The remaining notes are on the crystal's structure and ground state.", "r²SCAN can choose the wrong magnetic order, or give one to a crystal that really has none."], "caution": "The crystal's structure or ground state is in some doubt; see the notes after the results.", "structure": {"cell": {"a": 5.114, "b": 5.665, "c": 5.63, "alpha": 116.84, "beta": 89.62, "gamma": 108.71}, "sites": [["Ag", "2i", 0.3011, 0.4908, 0.7092], ["Cu", "1a", 0, 0, 0], ["Au", "1f", 0.5, 0, 0.5], ["F", "2i", 0.1156, 0.8016, 0.5841], ["F", "2i", 0.2548, 0.3573, 0.0796], ["F", "2i", 0.2859, 0.9154, 0.1352]], "relaxed_in": "r²SCAN", "starting_structure": "a calculated one from the Alexandria database"}, "ground_state": {"method": "r²SCAN", "program": "dft", "energy_above_hull_meV_per_atom": 68, "magnetic_order": "antiferromagnetic"}, "notes_on_the_results": {"notes": ["The anisotropy is not settled, since second variation couldn't be solved, and self-consistent runs alone aren't made for an order of so low a symmetry. The finest k-mesh has 60 points, with a smearing of 0.05 eV.", "The remaining notes are on the crystal's structure and ground state.", "Without a U, the gap in r²SCAN of a compound with moments on an open d shell can be several times too narrow."]}, "run_times": {"this_calculation": ["r²SCAN single point with force-theorem magnetic anisotropy, stopped by an error (20 atoms, 60 k-points, spin-polarised): 61 s on 16 vCPUs (AMD EPYC).", "r²SCAN single point (20 atoms, 60 k-points, spin-polarised): 40 s on 16 vCPUs (AMD EPYC).", "pymatgen, Ewald sums of magnetic dipoles: 1 s on 4 vCPUs (AMD EPYC).", "Together these used 27 vCPU-minutes."]}}